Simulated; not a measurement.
{"formula": "Mg5Au3", "space_group": "I4/mcm", "property": "relaxed structure and formation energy", "method": {"name": "r²SCAN", "program": "our DFT code", "known_error": "On alloys and other crystals with few anions or none in our tests, it missed measured formation enthalpies by 0.05 eV per atom and volumes by 1.5% on average. Its competing phases and elements may have used any of our builds. Put on one zero, their energies agreed within 0.13 meV per atom in nine of ten, but about one magnetic run in fifty ended in another state."}, "notes": ["A learned potential took the relaxation's first steps, and DFT finished it. No distortion of lower symmetry was looked for, except any that an order of spins or orbitals brings, so the crystal may be unstable against one.", "The values with spin–orbit coupling rest on a further run, with no atom moved. All the others leave it out. In our tests on six compounds, our DFT code and VASP differed by 0.01 eV per atom on average in the coupling's effect on the formation energy.", "The hull is built from a list of measured and predicted phases of these elements, in the same method. Most of those were relaxed by a learned potential and then loosely by DFT, which in a few left the potential's cell as it was.", "In our tests the cohesive energies of 22 transition metals missed by 0.4 eV per atom on average, and a compound carries its elements' errors in proportion.", "The states at the Fermi level are averaged over about 0.1 eV.", "A label such as Mg1 counts that element's sites, in the structure's order.", "The formation energy is relative to hcp Mg and fcc Au."], "caution": "Some of these results are doubtful; see the notes after them.", "structure": {"cell": {"a": 10.586, "c": 5.344}, "sites": [["Mg", "4b", 0, 0.5, 0.25], ["Mg", "16k", 0.0806, 0.2204, 0], ["Au", "4a", 0, 0, 0.25], ["Au", "8h", 0.1615, 0.6615, 0]], "relaxed_in": "r²SCAN", "before_relaxation": {"source": "a calculated one from the Alexandria database", "space_group": "I4/mcm", "cell": {"a": 10.69, "c": 5.394}, "sites": [["Mg", "4b", 0, 0.5, 0.25], ["Mg", "16k", 0.0806, 0.2209, 0], ["Au", "4a", 0, 0, 0.25], ["Au", "8h", 0.1613, 0.6613, 0]]}}, "values": {"formation_energy_eV_per_atom": -0.542, "energy_above_hull_meV_per_atom": 0, "cohesive_energy_eV_per_atom": 2.9, "band_gap_eV": 0.0, "states_at_fermi_level_per_eV_per_atom": 0.18, "unenhanced_sommerfeld_coefficient_mJ_per_K2_per_mol_of_atoms": 0.43, "density_g_per_cm3": 7.9, "volume_Å3_per_atom": 18.72, "magnetic_order": "none", "formation_energy_with_spin_orbit_eV_per_atom": -0.558, "band_gap_with_spin_orbit_eV": 0.0, "states_at_fermi_level_with_spin_orbit_per_eV_per_atom": 0.2, "dimensions_of_bonding": 3, "is_polar": false, "nearest_neighbours_Å": {"Au–Au": 2.67, "Mg–Mg": 2.67, "Mg–Au": 2.76}, "neighbours": {"Mg1": "10 Mg (2 at 2.67 and 8 at 3.36 Å) and 4 Au at 2.76 Å", "Mg2": "6 Au at 2.80 to 3.07 Å and 7 Mg at 2.98 to 3.39 Å", "Au1": "2 Au at 2.67 Å and 8 Mg at 2.82 Å", "Au2": "10 Mg at 2.76 to 3.07 Å"}, "lowest_mixture_of_other_formulas": [{"formula": "Mg2Au", "space_group": "Pnma", "share_of_atoms": 0.75, "formation_energy_eV_per_atom": -0.512}, {"formula": "MgAu", "space_group": "Pm-3m", "share_of_atoms": 0.25, "formation_energy_eV_per_atom": -0.61, "structure_is_from": "the Materials Project"}], "energy_above_that_mixture_meV_per_atom": -6}, "notes_on_the_results": {"notes": ["Learned potentials relaxed some other structures of this formula and put them higher, and DFT didn't calculate them, so one may still be lower.", "The relaxed crystal is itself among the listed phases, one from Alexandria.", "No lower state came from starting with parallel spins.", "Its electrons could fill whole bands, but these overlap the next by at least 1.28 eV."]}, "run_times": {"relaxation_and_ground_state": ["The learned potential PET-MAD, first guess at the structure, which DFT may not use (16 atoms): 23 s on 4 vCPUs (Intel Xeon).", "Our DFT code, r²SCAN single point, 5 runs (16 atoms): from 7 s (160 k-points, light settings) to 21 s (160 k-points, spin-polarised, light settings) on 4 vCPUs, summing to 76 s.", "Our DFT code, r²SCAN relaxation, 2 runs (16 atoms): 23 s (160 k-points, 5 steps) and 25 s (320 k-points, 3 steps) on 4 vCPUs (Intel Xeon).", "Our DFT code, r²SCAN single point with band energies (16 atoms, 160 k-points, bands at 84 k-points): 44 s on 4 vCPUs (Intel Xeon 6975P-C).", "Our DFT code, r²SCAN single point with density of states (16 atoms, 81 k-points, 648-point k-mesh for the density of states): 20 s on 4 vCPUs (AMD EPYC 9R45).", "Our DFT code, r²SCAN+SOC single point with density of states (16 atoms, 81 k-points, 648-point k-mesh for the density of states): 24 s on 16 vCPUs (AMD EPYC).", "Together these used 20 vCPU-minutes."]}}